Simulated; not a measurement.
{"formula": "CsWF7", "space_group": "Pa-3", "property": "phonon spectrum", "method": {"name": "harmonic phonons by finite displacements in r²SCAN", "program": "The DFT code for the forces and phonopy 4.13 for the interpolation, with our own scripts for the force constants and sums", "known_error": "In our tests of r²SCAN on insulators without moments, the highest optical frequency at Γ, without any longitudinal shift, was typically 1.3% from the measured one (91 crystals) and the entropy at 298 K 1.2% (62), with nine in ten within about 6 and 4%, but one soft polar mode was 30% too low."}, "notes": ["The force constants are from frozen waves at 4 distinct wavevectors, on a superlattice that is at least 21 Å across.", "The LO–TO splitting is from Born charges and ε∞ found by perturbation theory with r²SCAN.", "The sums over the modes are given whether or not the crystal survives to each temperature, and leave out anharmonicity and thermal expansion.", "An instability between the calculated wavevectors could be missed, as could a weak one to a uniform strain.", "The Debye temperature is that of a Debye spectrum with the same mean frequency, and can lie far from the usual one, which rests on the sound waves.", "The dispersion's lines are in the reciprocal axes of the conventional cell, and run from Γ up to the wave that doubles the primitive cell. A point with * is interpolated, which is least sure for the lowest branches, and can make a real mode imaginary. At ζ = 0 the longitudinal modes have their shift for that direction. Only the lowest and the highest modes are listed, and … stands for the rest.", "The values leave out spin–orbit coupling.", "The remaining notes are on the crystal's structure and ground state.", "The gap of a halide in r²SCAN is typically 25 to 35% too narrow, by our tests."], "structure": {"cell": {"a": 10.633}, "sites": [["Cs", "4a", 0, 0, 0], ["Cs", "4b", 0.5, 0.5, 0.5], ["W", "8c", 0.223, 0.223, 0.223], ["F", "8c", 0.3251, 0.3251, 0.3251], ["F", "24d", 0.0685, 0.1364, 0.2552], ["F", "24d", 0.1162, 0.1441, 0.7683]], "relaxed_in": "r²SCAN", "starting_structure": "a calculated one from the Materials Project"}, "values": {"has_imaginary_modes": false, "highest_frequency_cm-1": 698, "optical_frequencies_at_gamma_cm-1": [25, 25, 25, 27, 27, 28, 30, 30, 33, 33, 33, 34, 34, 34, 41, 41, 41, 41, 41, 41, 41, 41, 43, 43, 45, 45, 45, 48, 48, 48, 53, 53, 53, 57, 57, 57, 60, 60, 60, 61, 61, 61, 61, 61, 62, 62, 62, 66, 66, 66, 70, 70, 70, 75, 75, 75, 77, 77, 77, 77, 77, 77, 79, 80, 81, 81, 84, 84, 84, 91, 91, 91, 95, 95, 99, 99, 99, 99, 99, 99, 99, 99, 103, 103, 103, 276, 276, 276, 276, 279, 279, 279, 281, 300, 300, 300, 301, 301, 303, 303, 303, 308, 308, 308, 311, 311, 315, 315, 315, 317, 317, 317, 319, 319, 319, 321, 322, 322, 322, 322, 322, 322, 322, 324, 324, 324, 328, 328, 328, 329, 338, 338, 338, 350, 350, 350, 350, 354, 355, 355, 355, 415, 415, 415, 415, 415, 417, 417, 417, 420, 420, 420, 420, 420, 420, 420, 420, 520, 520, 520, 520, 522, 525, 525, 525, 531, 531, 531, 532, 532, 533, 533, 533, 533, 533, 538, 538, 538, 545, 545, 545, 604, 604, 604, 604, 607, 607, 607, 612, 612, 612, 614, 614, 622, 624, 624, 624, 634, 634, 634, 634, 634, 666, 666, 666, 697, 697, 698, 698, 698, 698, 698, 698], "frequencies_at_zone_boundary_cm-1": {"M": [19, 19, 19, 19, 26, 26, 26, 26, 31, 31, 31, 31, 34, 34, 34, 34, 36, 36, 36, 36, 41, 41, 41, 41, 45, 45, 45, 45, 48, 48, 48, 48, 50, 50, 50, 50, 57, 57, 57, 57, 58, 58, 58, 58, 65, 65, 65, 65, 68, 68, 68, 68, 71, 71, 71, 71, 74, 74, 74, 74, 75, 75, 75, 75, 79, 79, 79, 79, 84, 84, 84, 84, 93, 93, 93, 93, 96, 96, 96, 96, 99, 99, 99, 99, 102, 102, 102, 102, 276, 276, 276, 276, 279, 279, 279, 279, 302, 302, 302, 302, 307, 307, 307, 307, 308, 308, 308, 308, 315, 315, 315, 315, 319, 319, 319, 319, 321, 321, 321, 321, 323, 323, 323, 323, 324, 324, 324, 324, 327, 327, 327, 327, 336, 336, 336, 336, 351, 351, 351, 351, 354, 354, 354, 354, 416, 416, 416, 416, 417, 417, 417, 417, 418, 418, 418, 418, 420, 420, 420, 420, 521, 521, 521, 521, 525, 525, 525, 525, 532, 532, 532, 532, 534, 534, 534, 534, 535, 535, 535, 535, 541, 541, 541, 541, 607, 607, 607, 607, 614, 614, 614, 614, 617, 617, 617, 617, 626, 626, 626, 626, 640, 640, 640, 640, 654, 654, 654, 654, 697, 697, 697, 697, 698, 698, 698, 698], "X": [20, 20, 20, 20, 28, 28, 30, 30, 31, 31, 31, 31, 33, 33, 34, 34, 36, 36, 38, 38, 38, 38, 41, 41, 43, 43, 43, 43, 45, 45, 46, 46, 50, 50, 54, 54, 55, 55, 58, 58, 59, 59, 62, 62, 62, 62, 63, 63, 66, 66, 70, 70, 70, 70, 72, 72, 73, 73, 74, 74, 75, 75, 76, 76, 79, 79, 81, 81, 81, 81, 88, 88, 90, 90, 96, 96, 96, 96, 97, 97, 100, 100, 100, 100, 101, 101, 103, 103, 276, 276, 277, 277, 277, 277, 280, 280, 301, 301, 302, 302, 303, 303, 306, 306, 308, 308, 310, 310, 315, 315, 316, 316, 319, 319, 319, 319, 320, 320, 320, 320, 322, 322, 322, 322, 324, 324, 324, 324, 325, 325, 329, 329, 336, 336, 337, 337, 350, 350, 353, 353, 353, 353, 355, 355, 415, 415, 416, 416, 416, 416, 417, 417, 419, 419, 420, 420, 420, 420, 420, 420, 520, 520, 521, 521, 524, 524, 525, 525, 531, 531, 532, 532, 533, 533, 533, 533, 535, 535, 536, 536, 542, 542, 542, 542, 605, 605, 607, 607, 607, 607, 612, 612, 613, 613, 620, 620, 622, 622, 628, 628, 631, 631, 649, 649, 652, 652, 665, 665, 697, 697, 697, 697, 698, 698, 698, 698], "R": [24, 24, 24, 24, 26, 26, 26, 26, 29, 29, 29, 29, 30, 30, 30, 30, 37, 37, 37, 37, 43, 43, 43, 43, 49, 49, 49, 49, 49, 49, 49, 49, 49, 49, 49, 49, 55, 55, 55, 55, 55, 55, 55, 55, 64, 64, 64, 64, 69, 69, 69, 69, 71, 71, 71, 71, 74, 74, 74, 74, 77, 77, 77, 77, 80, 80, 80, 80, 81, 81, 81, 81, 91, 91, 91, 91, 98, 98, 98, 98, 100, 100, 100, 100, 101, 101, 101, 101, 277, 277, 277, 277, 278, 278, 278, 278, 304, 304, 304, 304, 306, 306, 306, 306, 308, 308, 308, 308, 314, 314, 314, 314, 321, 321, 321, 321, 322, 322, 322, 322, 322, 322, 322, 322, 323, 323, 323, 323, 326, 326, 326, 326, 334, 334, 334, 334, 353, 353, 353, 353, 353, 353, 353, 353, 417, 417, 417, 417, 417, 417, 417, 417, 418, 418, 418, 418, 419, 419, 419, 419, 522, 522, 522, 522, 523, 523, 523, 523, 533, 533, 533, 533, 534, 534, 534, 534, 534, 534, 534, 534, 541, 541, 541, 541, 611, 611, 611, 611, 615, 615, 615, 615, 619, 619, 619, 619, 624, 624, 624, 624, 643, 643, 643, 643, 646, 646, 646, 646, 698, 698, 698, 698, 698, 698, 698, 698]}, "dispersion_cm-1": {"(ζ, 0, 0)": {"ζ = 0": [0, 0, 0, 25, 25, 25, 27, 27, 28, 30, 30, 33, 33, 33, 34, 34, 34, 41, 41, 41, 41, 41, 41, 41, 41, 43, 43, "…", 666, 666, 666, 697, 697, 697, 697, 698, 698, 698, 698], "ζ = 1/4*": [11, 11, 16, 25, 26, 27, 27, 29, 29, 29, 31, 33, 33, 33, 34, 34, "…", 697, 697, 697, 698, 698, 698, 698], "ζ = 1/2": [20, 20, 20, 20, 28, 28, 30, 30, 31, 31, 31, 31, 33, 33, 34, 34, 36, 36, 38, 38, 38, 38, 41, 41, 43, 43, 43, 43, 45, 45, "…", 665, 665, 697, 697, 697, 697, 698, 698, 698, 698]}, "(ζ, ζ, 0)": {"ζ = 0": [0, 0, 0, 25, 25, 25, 27, 27, 28, 30, 30, 33, 33, 33, 34, 34, 34, 41, 41, 41, 41, 41, 41, 41, 41, 43, 43, "…", 666, 666, 666, 697, 697, 697, 697, 698, 698, 698, 698], "ζ = 1/4*": [8, 15, 24, 24, 25, 27, 27, 29, 29, 29, 30, 32, 33, 33, 35, "…", 697, 697, 697, 697, 698, 698, 698, 698], "ζ = 1/2": [19, 19, 19, 19, 26, 26, 26, 26, 31, 31, 31, 31, 34, 34, 34, 34, 36, 36, 36, 36, 41, 41, 41, 41, 45, 45, 45, 45, 48, 48, 48, 48, 50, 50, 50, 50, 57, 57, 57, 57, 58, 58, 58, 58, 65, 65, 65, 65, 68, 68, 68, 68, 71, 71, 71, 71, 74, 74, 74, 74, "…", 626, 626, 626, 626, 640, 640, 640, 640, 654, 654, 654, 654, 697, 697, 697, 697, 698, 698, 698, 698]}, "(ζ, ζ, ζ)": {"ζ = 0": [0, 0, 0, 25, 25, 25, 27, 27, 28, 30, 30, 33, 33, 33, 34, 34, 34, 41, 41, 41, 41, 41, 41, 41, 41, 43, 43, "…", 666, 666, 666, 697, 697, 697, 697, 698, 698, 698, 698], "ζ = 1/4*": [13, 13, 25, 25, 25, 28, 28, 28, 29, 29, 30, 32, 32, 32, 34, 34, 35, 36, 38, 38, 39, 42, 42, "…", 697, 697, 697, 698, 698, 698, 698], "ζ = 1/2": [24, 24, 24, 24, 26, 26, 26, 26, 29, 29, 29, 29, 30, 30, 30, 30, 37, 37, 37, 37, 43, 43, 43, 43, 49, 49, 49, 49, 49, 49, 49, 49, 49, 49, 49, 49, 55, 55, 55, 55, 55, 55, 55, 55, 64, 64, 64, 64, 69, 69, 69, 69, 71, 71, 71, 71, 74, 74, 74, 74, 77, 77, 77, 77, "…", 624, 624, 624, 624, 643, 643, 643, 643, 646, 646, 646, 646, 697, 697, 697, 697, 698, 698, 698, 698]}}, "density_of_states": {"bin_width_cm-1": 40, "percent_of_modes": [10, 22, 10, 0, 0, 0, 4, 10, 13, 0, 7, 0, 0, 11, 0, 9, 3, 4]}, "mean_frequency_cm-1": 293, "mean_frequency_by_element_cm-1": {"Cs": 59, "W": 202, "F": 339}, "debye_temperature_of_the_mean_frequency_K": 561, "widest_gap_cm-1": 170, "branch_groups": [{"branches": 88, "range_cm-1": [0, 105], "kinetic_energy_percent": {"F": 57, "Cs": 27, "W": 16}}, {"branches": 8, "range_cm-1": [275, 281], "kinetic_energy_percent": {"F": 100}}, {"branches": 40, "range_cm-1": [300, 338], "kinetic_energy_percent": {"F": 85, "W": 14}}, {"branches": 8, "range_cm-1": [349, 355], "kinetic_energy_percent": {"F": 99}}, {"branches": 16, "range_cm-1": [415, 421], "kinetic_energy_percent": {"F": 100}}, {"branches": 24, "range_cm-1": [520, 545], "kinetic_energy_percent": {"F": 99}}, {"branches": 24, "range_cm-1": [604, 666], "kinetic_energy_percent": {"F": 85, "W": 15}}, {"branches": 8, "range_cm-1": [697, 698], "kinetic_energy_percent": {"F": 100}}], "zero_point_energy_meV_per_atom": 54.4, "vibrational_free_energy_meV_per_atom": {"50 K": 53, "100 K": 48, "200 K": 29, "298 K": 2, "600 K": -119, "1000 K": -336}, "vibrational_entropy_J_per_K_mol_atoms": {"50 K": 6.7, "100 K": 13.2, "200 K": 22.8, "298 K": 30.2, "600 K": 45.6, "1000 K": 57.9}, "isochoric_heat_capacity_J_per_K_mol_atoms": {"50 K": 7.8, "100 K": 11.2, "200 K": 16.9, "298 K": 20.1, "600 K": 23.5, "1000 K": 24.4}, "isochoric_specific_heat_at_298_K_J_per_g_K": 0.403, "mean_on_site_force_constant_N_per_m": {"Cs": 32, "W": 947, "F": 178}, "rms_displacement_along_one_axis_at_298_K_Å": {"Cs": 0.174, "W": 0.163, "F": 0.221}, "rms_displacement_along_one_axis_at_0_K_Å": {"Cs": 0.051, "W": 0.041, "F": 0.078}}, "ground_state": {"method": "r²SCAN", "program": "dft", "energy_above_hull_meV_per_atom": 0, "magnetic_order": "none"}, "notes_on_the_results": {"notes": ["The optical frequencies at Γ are without the shift of the longitudinal modes, which takes none above the highest.", "The zone's boundary is listed only where a wave doubles the cell. The softest mode there has 41% of its kinetic energy on W, 31% on F and 28% on Cs. F moves furthest."]}, "run_times": {"this_property": ["r²SCAN single point, 84 runs: from 23 s (72 atoms, 16 k-points) to 3.6 min (144 atoms, 8 k-points) on 16 vCPUs, summing to 2.0 h.", "r²SCAN DFPT permittivity and Born charges with their ground state (72 atoms, 3×3×3 k-mesh, further k-points of its own for the field's response): 80 s on 16 vCPUs (Intel Xeon).", "phonopy, phonon spectrum and thermal properties from given force constants (72 atoms): 13 s on 4 vCPUs (AMD EPYC).", "phonopy, phonon density of states from given force constants (72 atoms): 5 s on 4 vCPUs (AMD EPYC).", "phonopy, phonon dispersion from given force constants (72 atoms): 4 s on 4 vCPUs (AMD EPYC).", "Together these used 32 vCPU-hours."]}}